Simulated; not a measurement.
{"fragment": "SiH2N(C(CH3)(NCH3))(CH3)", "formula": "SiC4H11N2", "face": "Ru(0001)", "about": "Part of a network of reactions for the thermal atomic layer deposition of Ru on itself. The slab was cut from the crystal at rev-vdW-DF2's lattice (a = 2.711, c = 4.276 Å), and is 6.4 Å thick, with its lowest 50% of atoms held. In rev-vdW-DF2's tests of this slab with Cl, CO and an adatom, a finer k-mesh than the energies' moved an energy of adsorption by up to 0.01 eV (0.5%), a wider cell (where the site was the same) by 0.01 eV (0.6%), and more held layers by 0.07 eV (3.3%), where the percentages are of those energies' mean size.", "method": "Plane-wave PAW DFT. rev-vdW-DF2 made the structures and vibrations, from starts that learned potentials proposed, and r²SCAN+rVV10, optB88-vdW and RPBE are single points on those structures. optB88-vdW is close kin to rev-vdW-DF2, so their agreement shows little, and RPBE has no dispersion, so it binds large fragments too weakly. A star marks what is adsorbed. Each fragment is alone in its cell on a clean face, where a film that grows is crowded and rough. Energies are electronic, with no zero-point energy unless they say so. The slab is Ru64, with its lowest 32 atoms held, in a cell of 1.02 nm² by 25 Å, with a dipole correction. Its k-mesh is 2×2 shifted for structures and 3×3 shifted for energies, which are extrapolated from a Gaussian smearing of 0.2 eV. Each energy had a search for lower electronic states. rev-vdW-DF2's also tested for a magnet, and the other methods have spin only where it found one. Free molecules and solids were relaxed in rev-vdW-DF2 too, in cells and meshes of their own, and each method has one cutoff for them and the slab. Atoms count as bonded within 1.22 times the sum of their covalent radii plus 0.1 Å, and hollows of different stacking aren't told apart. Wavenumbers are with the slab held still, so by the reduced mass the stretch of a bond to one of its atoms is too low, by up to about half where that atom is much the lighter.", "search": "The learned potential PET-MAD relaxed 112 starts, which were made by docking it at random sites. It then tried 96 changes to the lowest. Another learned potential relaxed 144 more starts. DFT relaxed 5 of the proposed structures.", "known_errors": ["Against 9 binding energies of H, O and small molecules on Ru, Rh and Ir, derived from measurements, the mean absolute error was 0.33 eV (29% of the mean size) in rev-vdW-DF2, 0.49 (43%) in r²SCAN+rVV10, 0.33 (29%) in optB88-vdW and 0.29 (25%) in RPBE. In rev-vdW-DF2, all of them were too strong. RPBE's error is mostly that of NH₃ and two alkanes, which it binds too weakly or not at all. In rev-vdW-DF2, 7 differences between them of over 0.2 eV (0.61 on average) were 25% off, and 100% had the right sign. So rev-vdW-DF2 missed our pass mark (0.2 eV and 25%, with differences under 50% off and 85% right in sign). Trends between faces are barely tested. No measured case had a halogen, a precursor or a large ligand, or was on Mo or a compound.", "A random 75 early fragments were searched again, about three times as hard and from another seed. In rev-vdW-DF2 that found a state over 0.1 eV lower (3% of a mean formation energy) in 6 of them, by at most 0.8 eV. The larger ones among them had had about 50 to 65 starts on PET-MAD, where later ones have 112."], "first_starts_that_became_something_else_on_PET-MAD": {"SiHN(C(CH3)(NCH3))(CH3)* + H*": 21, "SiN(C(CH3)(NCH3))(CH3)* + 2 H*": 7, "cyclo[C(CH3)(NCH3)N(CH3)SiH2]*": 4, "[CH3][N]1[SiH]2[N]([CH3])[C]12[CH3]* + H*": 2, "others": 1}, "formation_energy_eV": {"reaction": "4 CH4(g) + 2 NH3(g) + SiH4(g) → SiH2N(C(CH3)(NCH3))(CH3)* + 7.5 H2(g)", "rev-vdW-DF2": 0.53, "r²SCAN+rVV10": 0.65, "optB88-vdW": 0.68, "RPBE": 3.68, "range": "3.15 eV, 227% of their mean size (0.15 eV without RPBE)", "signs": "agree"}, "in_rev-vdW-DF2": {"bonded": "N to 2 Ru; C to 1 Ru; N to 1 Ru; Si to 3 Ru; H to 1 Ru", "bonds_to_the_slab_Å": {"N5–Ru(s)": [2.15, 2.16], "C6–Ru(s)": [2.16], "N11–Ru(s)": [2.16], "Si16–Ru(s)": [2.34, 2.42, 2.71], "H17–Ru(s)": [1.7]}, "own_bonds_Å": {"C1–N5": 1.47, "N5–C6": 1.4, "C6–C7": 1.52, "C6–N11": 1.46, "N11–C12": 1.48, "N11–Si16": 1.85, "Si16–H17": 1.78, "Si16–H18": 1.51}, "bader_charge_e": -0.19, "bader_charges_e": {"C1": 0.29, "N5": -1.01, "C6": 0.56, "C7": 0.02, "N11": -1.29, "C12": 0.29, "Si16": 1.79}, "work_function_eV": {"clean": 5.3, "with_it": 4.03}, "d_band_centre_of_the_bonded_atoms_when_clean_eV": -1.46, "largest_move_of_a_slab_atom_Å": 0.21, "wavenumbers_cm-1": "92 117 132 154 168 202 229 236 240 249 284 315 341 372 388 419 509 536 548 569 655 738 766 835 897 995 1016 1024 1065 1077 1101 1133 1165 1239 1352 1380 1382 1399 1411 1422 1428 1434 1440 1702 2050 2857 2905 2913 2923 2976 3003 3006 3007 3039", "poses_and_their_eV_above_it_on_the_structures_mesh": [["N to 2 Ru; C to 1 Ru; N to 1 Ru; Si to 3 Ru; H to 1 Ru", 0.0], ["N to 2 Ru; C to 1 Ru; N to 1 Ru; Si to 3 Ru; H to 1 Ru", 0.08], ["N to 1 Ru (×2); Si to 3 Ru; H to 1 Ru", 0.11]], "structure_Å": "C1 0.00 0.00 2.70; H2 0.58 0.34 3.58; H3 -0.38 0.91 2.19; H4 -0.86 -0.60 3.04; N5 0.90 -0.73 1.80; C6 1.28 -2.03 2.18; C7 0.55 -2.68 3.35; H8 0.87 -3.73 3.45; H9 0.78 -2.16 4.30; H10 -0.53 -2.68 3.20; N11 2.71 -2.30 2.13; C12 3.51 -1.50 3.09; H13 3.22 -1.74 4.13; H14 3.36 -0.42 2.90; H15 4.57 -1.73 2.95; Si16 3.17 -4.07 1.89; H17 1.52 -4.73 1.72; H18 3.31 -4.60 3.30; Ru(s) 0.42 -2.11 0.20; Ru(s) 1.75 0.20 0.06; Ru(s) 3.12 -2.12 0.01; Ru(s) 1.69 -4.54 0.04; Ru(s) 4.53 -4.51 0.03"}, "doubts": ["Some of these results are doubtful; see the notes after them."], "notes_on_the_results": {"doubts": ["In DFT 1 of its 5 starts didn't stay whole, and the lowest of those became SiHN(C(CH3)(NCH3))(CH3)* + H*, so this minimum may be a high and short-lived one, whose energy is no guide to how strongly the face binds it."]}, "run_times": ["a search for a fragment's poses with the learned potential PET-MAD (82 atoms): 721 s on 16 vCPUs (Intel Xeon).", "relaxations with a learned potential, and not DFT (82 atoms): 28 s on one shared H100.", "rev-vdW-DF2 relaxation of a slab, 6 runs (64 to 82 atoms): 29 to 667 s each on 16 vCPUs (AMD EPYC, Intel Xeon).", "rev-vdW-DF2 single point on a slab, with a search for lower electronic states, 3 runs (64 to 82 atoms): 18 to 539 s each on 16 vCPUs (AMD EPYC, Intel Xeon).", "r²SCAN+rVV10 single point on a slab, with a search for lower electronic states, 2 runs (64 to 82 atoms): 115 to 242 s each on 16 vCPUs (AMD EPYC, Intel Xeon).", "optB88-vdW single point on a slab, with a search for lower electronic states, 2 runs (64 to 82 atoms): 35 to 49 s each on 16 vCPUs (AMD EPYC).", "RPBE single point on a slab, with a search for lower electronic states, 2 runs (64 to 82 atoms): 31 to 56 s each on 16 vCPUs (AMD EPYC).", "rev-vdW-DF2 force constants of an adsorbate by finite differences in the DFT code, 3 runs (82 atoms): 898 to 1,410 s each on 16 vCPUs (AMD EPYC, Intel Xeon)."]}